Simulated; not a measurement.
{"formula": "La3NdO4Se3", "space_group": "Amm2", "property": "band gap", "method": {"name": "HSE06, without phonons or spin–orbit coupling", "program": "our DFT code", "known_error": "In our tests on six semiconductors with 4f electrons in the core, HSE06's gap was narrower than the measured one, mostly an edge of absorption, by 0.35 eV on average and by up to 0.6."}, "notes": ["HSE06's band edges were sought on its k-mesh, at points where the ground state's bands lie at or near their edges, and where its own levels pointed to a narrower gap. So a place that symmetry doesn't fix is usually taken from those bands, and is only rough.", "Real 4f levels can lie within the gap, and absorb light below it.", "Coordinates of k are in the reciprocal axes of the conventional cell.", "The remaining notes are on the crystal's structure and ground state.", "Nd is calculated as trivalent, with its 4f electrons held in the core, so their moment and levels are left out. Its PAW file is pslibrary's, regenerated with an added f projector that was set by agreement with VASP."], "values": {"band_gap_eV": 2.28, "gap_type": "indirect", "valence_top_at": "near k = (0.5, 0.33, 1)", "conduction_bottom_at": "zone-boundary point k = (0.5, 0, 0)", "least_direct_gap_eV": 2.32, "least_direct_gap_at": "zone-boundary point k = (0.5, 0, 0)"}, "structure": {"cell": {"a": 8.534, "b": 4.082, "c": 13.191}, "sites": [["La", "2a", 0, 0, 0], ["La", "4c", 0.2385, 0, 0.3152], ["Nd", "2b", 0.5, 0, 0.9815], ["O", "2a", 0, 0, 0.413], ["O", "2b", 0.5, 0, 0.386], ["O", "4c", 0.2462, 0, 0.9103], ["Se", "2a", 0, 0, 0.6892], ["Se", "4c", 0.3543, 0, 0.6391]], "relaxed_in": "r²SCAN", "starting_structure": "a calculated one from the Open Quantum Materials Database"}, "ground_state": {"method": "r²SCAN", "program": "our DFT code", "energy_above_hull_meV_per_atom": 0, "band_gap_eV": 1.84, "magnetic_order_without_4f_moments": "none"}, "run_times": {"this_property": ["Our DFT code, HSE06 single point with band energies (11 atoms, 48 k-points, bands at 1 k-point): 2.2 min on 16 vCPUs (Intel Xeon)."]}}